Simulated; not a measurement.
{"formula": "Rb3Pt2O6", "space_group": "R-3", "property": "electric field gradients and quadrupole couplings", "method": {"name": "r²SCAN", "program": "dft", "known_error": "These runs use the DFT code's usual PAW data, as the ground state did."}, "notes": ["The gradients are for atoms at rest. Vzz is the tensor's principal value of largest size. A coupling is the size of eQVzz/h, for the isotope's tabulated quadrupole moment Q (Stone, IAEA, INDC(NDS)-0833, 2021). A site's number counts its element's sites in the structure's order.", "Spin–orbit coupling is left out, which can move the gradients at and beside Pt. In our tests it moved some heavy elements' by next to nothing, and Bi's in Bi₂Se₃ by over half.", "The gradients are those of the magnetic state, whose order, uneven filling of the orbitals or slight distortion can give a site a gradient or an asymmetry that the structure's symmetry forbids. Where it makes a site's atoms differ, the largest is given. An NQR line leaves out the hyperfine field of that order, which would split it.", "The remaining notes are on the crystal's structure and ground state.", "Without a U, r²SCAN can turn an insulating oxide or halide with moments into a metal.", "r²SCAN can give a metal moments that are too large, or that the real one lacks, and can choose the wrong order."], "caution": "Some of these results are doubtful; see the notes after them.", "values": {"sites": {"Rb": {"Vzz_1e21_V_per_m2": 5.53, "asymmetry": 0.86, "Vzz_axis": "at 70° to its shortest bond (to O)", "isotope": "87Rb", "quadrupole_coupling_size_MHz": 17.8, "highest_NQR_line_MHz": 9.95}, "Pt1": {"Vzz_1e21_V_per_m2": null}, "Pt2": {"Vzz_1e21_V_per_m2": null}, "Pt3": {"Vzz_1e21_V_per_m2": null}, "O1": {"Vzz_1e21_V_per_m2": -10.9, "asymmetry": 0.45, "isotope": "17O", "quadrupole_coupling_size_MHz": 6.74, "highest_NQR_line_MHz": 1.95}, "O2": {"Vzz_1e21_V_per_m2": -11.3, "asymmetry": 0.37, "isotope": "17O", "quadrupole_coupling_size_MHz": 6.99, "highest_NQR_line_MHz": 2.04}}}, "structure": {"cell": {"a": 11.145, "c": 11.144}, "sites": [["Rb", "18f", 0.0212, 0.3914, 0.3506], ["Pt", "3a", 0, 0, 0], ["Pt", "3b", 0, 0, 0.5], ["Pt", "6c", 0, 0, 0.2498], ["O", "18f", 0.0174, 0.1384, 0.3753], ["O", "18f", 0.0205, 0.14, 0.875]], "relaxed_in": "r²SCAN", "starting_structure": "a guess, made by putting other elements into another crystal's structure, and relaxing or resizing it with learned potentials"}, "ground_state": {"method": "r²SCAN", "program": "dft", "energy_above_hull_meV_per_atom": 0, "magnetic_order": "ferromagnetic", "kind_of_order_is_decided_in_this_method": false}, "notes_on_the_results": {"notes": ["In 10²¹ V/m², Vzz comes out as −7.68 (asymmetry 0.00) at Pt1, −11.7 (asymmetry 0.00) at Pt2 and −9.19 (asymmetry 0.00) at Pt3. That isn't given as a value, since it's what is left of large parts that cancel, on which our codes have disagreed.", "At O1 and O2, a coarser mesh of k-points may change the gradient by up to a quarter, or by 0.04 × 10²¹ V/m² where it is small.", "Where the asymmetry is near 1, Vzz's sign and axis say little.", "The remaining notes are on the crystal's structure and ground state.", "The magnetic order is undecided, since the lowest states are too close to rank with confidence.", "The ground state's Fermi level lies about 0.3 eV below a gap of about 2.4 eV, with 2 holes between them for every 22 atoms.", "The moments vanish in a run with spin–orbit coupling, so the magnetic order that is given may exist only without it."]}, "run_times": {"this_property": ["r²SCAN single point with electric field gradients (22 atoms, 540 k-points, spin-polarised): 3.0 min on 16 vCPUs (Intel Xeon).", "r²SCAN single point with electric field gradients on a coarser k-mesh as a check (22 atoms, 250 k-points, spin-polarised): 66 s on 16 vCPUs (Intel Xeon).", "Together these used 66 vCPU-minutes."]}}